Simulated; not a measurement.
{"series": "Capture at the levels of Ti_In–Zn_In in bixbyite In₂O₃", "what_changes": "the charge", "about": "These values are gathered from the members' own records, and the series may have further members that aren't given here. A pair of members is compared in the methods that have both. The methods disagree on it if two put it in opposite orders, each by more than any stated margin, and it's otherwise too close to tell if one is within that margin. Signs are counted likewise. A percentage is null where the mean size is within the margin. Agreement between methods doesn't show that they're right.", "quantities": [{"quantity": "the level above the valence band, in eV", "methods_and_checks": ["DFT, in supercells of 120 to 224 sites, with the screened hybrid HSE06, r²SCAN with 1/ε∞ of exact exchange (DD-r²SCAN), the middle-range hybrid HISS and plain r²SCAN. Each has its own band edges and its own curves, along the line between the two charges' minima. A small v is a vacancy. HSE06's levels passed their lab check, missing 55 measured ones, mostly in Si, Ge and GaN, by 0.13 eV on average (10% of the gap), while HISS's and r²SCAN's failed it. HSE06's differences within a host missed by 0.14 eV, nearly their own mean size, its only three in oxides were about 0.4 eV too shallow, and no gate oxide or silicon nitride was checked."], "members": [{"member": "(+2/+1)", "note": "It lies on site 2 of In's 2 kinds (6 O at a mean 2.19 Å in the crystal) and site 2 of In's 2 kinds (6 O at a mean 2.19 Å in the crystal). Its own record has further notes. It's outside the gap in r²SCAN. The search for starts, in HSE06 or r²SCAN, met a state well under its own lowest Ti_In–Zn_In(+2), at this charge or another, in which the host had rearranged further or another defect had formed. That state wasn't taken as a start. The search for starts, in HSE06 or r²SCAN, met a state well under its own lowest Ti_In–Zn_In(+1), at this charge or another, in which the host had rearranged further or another defect had formed. That state wasn't taken as a start.", "HSE06": 0.27, "DD-r²SCAN": 0.82, "HISS": 0.77}, {"member": "(+1/0)", "note": "It lies on site 2 of In's 2 kinds (6 O at a mean 2.19 Å in the crystal) and site 2 of In's 2 kinds (6 O at a mean 2.19 Å in the crystal). Its own record has further notes. The search for starts, in HSE06 or r²SCAN, met a state well under its own lowest Ti_In–Zn_In(+1), at this charge or another, in which the host had rearranged further or another defect had formed. That state wasn't taken as a start.", "HSE06": 0.63, "DD-r²SCAN": 1.18, "HISS": 1.14}], "agreement": {"margin": 0.03, "all methods": {"on_each_member's_sign": {"disagree": 0}, "on_each_pair's_order": {"disagree": 0}}, "DD-r²SCAN against HSE06": {"on_each_member's_sign": {"disagree": 0}, "on_each_pair's_order": {"disagree": 0}, "mean_difference": 0.55, "mean_absolute_difference_as_percent_of_the_mean_size": 122.2, "mean_absolute_difference_in_changes_between_members_as_percent_of_their_mean_size": 0.0}, "HISS against HSE06": {"on_each_member's_sign": {"disagree": 0}, "on_each_pair's_order": {"disagree": 0}, "mean_difference": 0.505, "mean_absolute_difference_as_percent_of_the_mean_size": 112.2, "mean_absolute_difference_in_changes_between_members_as_percent_of_their_mean_size": 2.8}}}, {"quantity": "the mean of the two charges' relaxation energies, in eV", "methods_and_checks": ["DFT, in supercells of 120 to 224 sites, with the screened hybrid HSE06, r²SCAN with 1/ε∞ of exact exchange (DD-r²SCAN), the middle-range hybrid HISS and plain r²SCAN. Each has its own band edges and its own curves, along the line between the two charges' minima. A small v is a vacancy. These missed their lab check: 20 in HSE06, mostly in GaN, were too large by 0.17 eV on average (53% of their mean), as an offset and not a factor, though changes within a host were good to 28%."], "members": [{"member": "(+2/+1)", "note": "It lies on site 2 of In's 2 kinds (6 O at a mean 2.19 Å in the crystal) and site 2 of In's 2 kinds (6 O at a mean 2.19 Å in the crystal). Its own record has further notes. HSE06's rests on an extended curve.", "HSE06": 0.94, "DD-r²SCAN": 1.09, "HISS": 1.24}, {"member": "(+1/0)", "note": "It lies on site 2 of In's 2 kinds (6 O at a mean 2.19 Å in the crystal) and site 2 of In's 2 kinds (6 O at a mean 2.19 Å in the crystal). Its own record has further notes.", "HSE06": 0.94, "DD-r²SCAN": 1.1, "HISS": 1.24}], "agreement": {"margin": 0.03, "all methods": {"on_each_member's_sign": {"disagree": 0}, "on_each_pair's_order": {"agree": 0, "disagree": 0}}, "DD-r²SCAN against HSE06": {"on_each_member's_sign": {"disagree": 0}, "on_each_pair's_order": {"agree": 0, "disagree": 0}, "mean_difference": 0.155, "mean_absolute_difference_as_percent_of_the_mean_size": 16.5, "mean_absolute_difference_in_changes_between_members_as_percent_of_their_mean_size": null}, "HISS against HSE06": {"on_each_member's_sign": {"disagree": 0}, "on_each_pair's_order": {"agree": 0, "disagree": 0}, "mean_absolute_difference_as_percent_of_the_mean_size": 31.9, "mean_absolute_difference_in_changes_between_members_as_percent_of_their_mean_size": null}}}, {"quantity": "the classical barrier to capturing an electron, in eV, where the level is in the gap and the curves give one under 2.5", "methods_and_checks": ["DFT, in supercells of 120 to 224 sites, with the screened hybrid HSE06, r²SCAN with 1/ε∞ of exact exchange (DD-r²SCAN), the middle-range hybrid HISS and plain r²SCAN. Each has its own band edges and its own curves, along the line between the two charges' minima. A small v is a vacancy. These missed their lab check: half of 16 in HSE06 were 0.12 to 2.3 eV where the measured activation energy is under 0.09, so a high one doesn't show that the real capture is slow."], "members": [{"member": "(+2/+1)", "note": "It lies on site 2 of In's 2 kinds (6 O at a mean 2.19 Å in the crystal) and site 2 of In's 2 kinds (6 O at a mean 2.19 Å in the crystal). Its own record has further notes. HSE06's, DD-r²SCAN's and HISS's rest on an extended curve."}, {"member": "(+1/0)", "note": "It lies on site 2 of In's 2 kinds (6 O at a mean 2.19 Å in the crystal) and site 2 of In's 2 kinds (6 O at a mean 2.19 Å in the crystal). Its own record has further notes."}]}, {"quantity": "the classical barrier to capturing a hole, in eV, where the level is in the gap and the curves give one under 2.5", "methods_and_checks": ["DFT, in supercells of 120 to 224 sites, with the screened hybrid HSE06, r²SCAN with 1/ε∞ of exact exchange (DD-r²SCAN), the middle-range hybrid HISS and plain r²SCAN. Each has its own band edges and its own curves, along the line between the two charges' minima. A small v is a vacancy. These missed their lab check: half of 16 in HSE06 were 0.12 to 2.3 eV where the measured activation energy is under 0.09, so a high one doesn't show that the real capture is slow."], "members": [{"member": "(+2/+1)", "note": "It lies on site 2 of In's 2 kinds (6 O at a mean 2.19 Å in the crystal) and site 2 of In's 2 kinds (6 O at a mean 2.19 Å in the crystal). Its own record has further notes. DD-r²SCAN's and HISS's rest on an extended curve.", "DD-r²SCAN": 0.01, "HISS": 0.04}, {"member": "(+1/0)", "note": "It lies on site 2 of In's 2 kinds (6 O at a mean 2.19 Å in the crystal) and site 2 of In's 2 kinds (6 O at a mean 2.19 Å in the crystal). Its own record has further notes. HSE06's, DD-r²SCAN's and HISS's rest on an extended curve.", "HSE06": 0.01, "DD-r²SCAN": 0.01, "HISS": 0.0}]}]}